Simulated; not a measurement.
{"material": "amorphous Al₀.₅Hf₀.₅O₁.₅N₀.₁₇ on Si", "family": "amorphous insulators on silicon, germanium and other cubic channels", "design": {"channel": "Si", "host": "Hf", "guest": "Al", "share": 0.5, "nitrogen": 0.1}, "what": "band alignment of amorphous Al₀.₅Hf₀.₅O₁.₅N₀.₁₇ and Si(001), as the mean of 10 stacks", "method": "A stack is periodic, with two abrupt interfaces on Si(001), and has no native oxide, interlayer, hydrogen or fixed charge. The insulator has just enough extra anions to take the electrons of the faces' cut bonds. The insulator was melted and quenched between the faces by the learned potential PET-MAD, with every mass set to 25 u, under restraints that keep the channel whole, its back bonds free of anions, the anions apart and the film unpolarised. Then r²SCAN relaxed it for up to about eight steps at one k-point, with the channel's inner planes held, and lined up the two sides by the potentials at their atoms. The insulator's edges are medians over 6 cells of the glass alone, which PET-MAD quenched and r²SCAN relaxed. They are from PBE0 with 1/ε∞ of exact exchange, in one snapshot of PET-MAD's zero-point and 300 K vibrations. The channel's edges are HSE06's at r²SCAN's lattice, with the valence edge raised as spin–orbit coupling raises r²SCAN's. The code is our DFT code, but for the channel's lattice and spin–orbit shift and the glass's ε∞, which are VASP's. The optical permittivity is from r²SCAN in VASP.", "check_against_measurements": {"summary": "This method failed its check, against internal photoemission from one group on 12 channels and photoemission from seven groups on silicon. Between channels, a change in the insulator's conduction edge over the channel's valence edge was 0.68 eV off (root mean square), where 0.5 was allowed and predicting no change gives 0.70. A change of insulator was 0.69 eV off for electrons, against 0.64, and 0.87 for holes, against 0.92. Without silica, both were about twice as far off as predicting no change. Against internal photoemission, the conduction edges of insulators other than silica lay 0.5 eV too low on silicon, on average, and 0.5 eV too high on germanium. Barriers for holes were 0.7 eV too high on average, and Al₂O₃'s and HfO₂'s on silicon 0.9 to 2.3 eV too high. Nine of the alloy channels weren't compared, SiGe among them. The channel's gap, which the barrier for electrons subtracts, is unchecked, as are the density, the permittivity and the bonds.", "properties": {}}, "caveats": ["The potential feels no long-range field, and it sets where the ions near the interface end up, and so the interface's dipole. Melting eight pairs again in r²SCAN moved their mean barriers by up to 0.7 eV, and the standard errors leave that out.", "A stack has a gap if r²SCAN gives it over 0.3 eV at its one k-point. The others are averaged in, and the mean is unsound if they are the majority.", "By our own rule, a cell is partly crystallised if its cations' strongest Bragg peak is over half a perfect crystal's. Glassy ones have 0.15 to 0.4 of it, and some lie between.", "The hybrid's gaps of these glasses can miss those of real films by about 2 eV either way. Silica's is 9.9 eV against a measured 8.9 (Afanas'ev and Stesmans, 2000)."], "against_photoemission": "This very pair wasn't compared. In the check's Al₂Hf₂O₇ on Si, the insulator's conduction edge over the channel's valence edge is 0.76 eV below one group's measured value, and the barrier for holes is 1.77 eV above one group's measured value. Nitrogen moves the valence edge, and this design may miss by another amount.", "percent_of_stacks_with_a_gap": 100.0, "channel_gap_ev": 1.117, "values": {"electron_barrier_ev": 1.439, "hole_barrier_ev": 3.192, "insulator_gap_ev": 5.748, "density_g_cm3": 6.534, "optical_permittivity": 3.666}, "standard_errors_of_sampling": {"electron_barrier_ev": 0.136, "hole_barrier_ev": 0.161, "insulator_gap_ev": 0.115, "density_g_cm3": 0.053, "optical_permittivity": 0.03}, "standard_deviation_between_stacks_ev": 0.419, "with_the_glass_edges_from": {"r2scan": {"electron_barrier_ev": 0.801, "hole_barrier_ev": 2.218}, "hse06": {"electron_barrier_ev": 1.118, "hole_barrier_ev": 2.864}, "dielectric_dependent_pbe0_at_rest": {"electron_barrier_ev": 1.556, "hole_barrier_ev": 3.377}}, "partly_crystallised_but_counted_with_the_rest": {"stacks": "0 of 10", "cells_of_the_glass": "0 of 6"}, "definitions": "The barrier for holes is the channel's valence edge less the insulator's, and that for electrons is the insulator's conduction edge less the channel's. By our own rule, the glass's valence edge passes over one filled level for every 20 anions, which in oxides usually puts it 0.2 to 0.7 eV under the highest, and with nitrogen can put it further. Its conduction edge passes over up to as many empty levels that are spread over fewer than ten atoms.", "run_times": ["r²SCAN and HSE06 on the channel's crystal in our DFT code (8 atoms): 26 s on 16 vCPUs (Intel Xeon).", "melt, quench and vibrations of the glass with PET-MAD, 6 runs (112 atoms): 1,191 to 1,265 s each on 4 vCPUs (Intel Xeon).", "r²SCAN relaxation of the glass in our DFT code, 6 runs (112 atoms): 150 to 450 s each on 16 vCPUs (AMD EPYC).", "levels of the glass in our DFT code, once with HSE06 and twice with dielectric-dependent PBE0, 6 runs (112 atoms): 351 to 1,227 s each on 16 vCPUs (AMD EPYC, Intel Xeon).", "melt and quench of the insulator on the channel with PET-MAD, 10 runs (226 atoms): 551 to 1,450 s each on 16 vCPUs (AMD EPYC, Intel Xeon).", "r²SCAN relaxation of the stack in our DFT code, 10 runs (226 atoms): 124 to 373 s each on 16 vCPUs (AMD EPYC, Intel Xeon)."]}